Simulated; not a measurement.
{"reaction": "Ni(CO)2 → Ni(CO) + CO", "what": "Loss of CO from dicarbonylnickel as a neutral molecule, in the gas", "ligands": {"CO": "carbonyl"}, "about": "Each species is calculated as one uncharged molecule in vacuum, in its lowest form found, whatever its form in a real solid, liquid or vapour. Molecules are chosen to fill series, and some have never been made.", "series": ["Loss of CO from M(CO)2 as a neutral molecule, in the gas", "Loss of L from NiL2 as a neutral molecule, in the gas", "Loss of CO from Ni(CO)ₙ as a neutral molecule, in the gas"], "method": {"program": "The DFT code, in Gaussian basis sets, with all electrons and scalar relativity (X2C).", "structures": "Shapes, conformers and spins were searched with the learned potential OrbMol-v2. The lowest few of each spin were then relaxed in PBE0-D3(BJ), which also gave the harmonic vibrations. That used x2c-TZVPPall on C and H, and the energies' basis on other atoms.", "energies": "Single points on those structures, each with a search for lower electronic states, in x2c-TZVPPall (quadruple zeta from K on) with added diffuse functions, and with no counterpoise correction. Open shells are unrestricted, and so is a singlet where that lowers it. Each species has the spin that is lowest in ωB97M-V, which is the main method. ωB97M(2) is a double hybrid. Its second-order term can fail badly for a partly filled d shell, above all in the first row.", "CCSD(T)": "On restricted Hartree–Fock orbitals, in x2c-TZVPPall, plus MP2's change on going to x2c-QZVPPall with added diffuse functions. Hf to Hg instead have cc-pwCVTZ-PP and cc-pwCVQZ-PP, with core potentials. The valence is correlated, with any shells just under it, and the rest is frozen. It isn't extrapolated to a complete basis.", "thermal_terms": "An ideal gas at 1 bar, of rigid rotors with PBE0-D3(BJ)'s unscaled harmonic vibrations. The entropy of modes under about 100 cm⁻¹ is damped by Grimme's formula. Only one conformer counts, so entropies and free energies of floppy molecules are rough. All the methods share these terms, and the spin–orbit shift.", "charges_and_bond_orders": "Intrinsic charges and spin populations come from the DFT code's own form of intrinsic atomic orbitals, and bond orders are Wiberg–Mayer indices in similar orbitals.", "spin_orbit_coupling": "Only degenerate radicals' first-order lowering is counted, from their PBE0 orbitals, or for a free atom from the DFT code's built-in PBE atom."}, "check_against_measurements": "On 25 measured binding enthalpies of neutral ligands (mostly CO on transition metals, and amines and ethers on group 13), ωB97M-V is off by a mean of 13 kJ/mol (12%), and misses the marks that were set beforehand. Its changes between like molecules are 52% off, and 23 of the 27 clear ones have the right sign. The other methods' mean errors are PBE0-D3(BJ) 14% (a miss), r²SCAN-D4 17% (a miss), ωB97M(2) 27% (a miss), CCSD(T) 9.9% on 18. CCSD(T)'s leaves out 2 cases with a free Cu atom or opposed spins, withheld by a rule made after this check showed that such values can be far off.", "check_of_the_search": "Of 139 random reactions that were searched again, with 2.5 times the effort and other random starts, 0 of 263 species and 2 of 32 saddles came out over 4 kJ/mol lower. The largest fall in a barrier was 41 kJ/mol (13%). The reaction enthalpies moved by a mean of 0.1 kJ/mol (0.04%). That leaves out 1 whose repeat hadn't ended.", "doubts": ["Some of these results are doubtful; see the notes after them."], "products_less_reactants": {"enthalpy_at_298_K_kJ_per_mol": {"ωB97M-V": 165.7, "PBE0-D3(BJ)": 189.9, "r²SCAN-D4": 222.5, "ωB97M(2)": 204.6, "CCSD(T)": 176.2}, "agreement": "The 5 values agree on its sign. They span 57 kJ/mol, or 34% of ωB97M-V's.", "its_parts_kJ_per_mol": {"ωB97M-V electronic energy": 169.8, "spin–orbit shift": 0.0, "PBE0-D3(BJ) zero-point energy": -6.9, "heating to 298 K": 2.7}, "PBE0-D3(BJ)_entropy_at_298_K_J_per_mol_K": 132, "ωB97M-V_Gibbs_energy_at_1_bar_kJ_per_mol": {"298 K": 126, "500 K": 99, "700 K": 72}, "D3(BJ)_dispersion's_part_of_PBE0's_value_kJ_per_mol": 3.5}, "the_broken_bond_in_PBE0-D3(BJ)": {"ligand": "CO", "distances_Å": {"Ni–C": 1.748}, "bond_order": 0.86, "relaxed_force_constant_N_per_m": 280, "ligand's_intrinsic_charge_e": -0.11, "ligand's_Bader_charge_e": -0.18, "electronic_energy_to_part_the_unrelaxed_fragments_kJ_per_mol": 207, "their_relaxation_afterwards_kJ_per_mol": {"the rest": -12, "the ligand": -1}}, "ceilings_on_the_rate": {"method": "A rough ceiling, as no path was searched: the equilibrium constant, times the rate at which the two products would rejoin if every collision of hard spheres 5 Å across did so, and at most kT/h. A barrier to rejoining, a change of spin or the need to line up makes the real rate lower, perhaps by powers of ten. It's the forward rate alone, in the high-pressure limit, so a small molecule at a reactor's pressure can be far slower, and a surface far faster. The rates aren't checked against measurements, and an error of 10 kJ/mol changes one 8-fold at 300 °C. The methods share their entropies, whose error can be tenfold too, and isn't in the spread.", "200 °C": {"log10_of_the_rate_per_s": {"ωB97M-V": -1.4, "PBE0-D3(BJ)": -4.1, "r²SCAN-D4": -7.7, "ωB97M(2)": -5.7, "CCSD(T)": -2.6}, "spread_across_methods_in_powers_of_ten": 6.3, "in_ωB97M-V": {"set_by": "the products' parting", "ΔH_kJ_per_mol": 165, "log10_of_the_prefactor_of_exp(−ΔH/RT)_per_s": 16.8}}, "300 °C": {"log10_of_the_rate_per_s": {"ωB97M-V": 1.7, "PBE0-D3(BJ)": -0.5, "r²SCAN-D4": -3.4, "ωB97M(2)": -1.8, "CCSD(T)": 0.8}, "spread_across_methods_in_powers_of_ten": 5.2, "in_ωB97M-V": {"set_by": "the products' parting", "ΔH_kJ_per_mol": 164, "log10_of_the_prefactor_of_exp(−ΔH/RT)_per_s": 16.7}}, "400 °C": {"log10_of_the_rate_per_s": {"ωB97M-V": 4.0, "PBE0-D3(BJ)": 2.1, "r²SCAN-D4": -0.5, "ωB97M(2)": 0.9, "CCSD(T)": 3.1}, "spread_across_methods_in_powers_of_ten": 4.4, "in_ωB97M-V": {"set_by": "the products' parting", "ΔH_kJ_per_mol": 164, "log10_of_the_prefactor_of_exp(−ΔH/RT)_per_s": 16.7}}}, "species": [{"species": "Ni(CO)2", "name": "dicarbonylnickel", "formula": "C2NiO2", "spin": "singlet", "starts_relaxed": {"by the learned potential": 16, "by DFT, until clearly higher": 3}, "in_PBE0-D3(BJ)": {"bonds_to_the_centre": [{"ligand": "CO", "count": 2, "distances_Å": {"Ni–C": 1.748}, "bond_order": 0.86, "relaxed_force_constant_N_per_m": 280, "ligand's_intrinsic_charge_e": -0.11}], "angles_degrees": {"C–Ni–C": [146]}, "centre's_charge_e": {"intrinsic": 0.23, "Bader": 0.35}, "dipole_moment_D": 1.18, "highest_filled_level_eV": -6.76, "orbital_gap_eV": 4.55, "zero_point_energy_kJ_per_mol": 41.0, "entropy_at_298_K_J_per_mol_K": 310, "strongest_harmonic_infrared_bands_[cm⁻¹,km/mol]": [[398, 3], [462, 3], [524, 157], [2100, 2069], [2193, 92]], "atoms_Å": "Ni 0.000 0.000 0.000; C -1.614 -0.078 0.667; O -2.677 -0.258 1.026; C 1.181 -0.795 -1.013; O 1.847 -1.418 -1.693"}}, {"species": "Ni(CO)", "name": "carbonylnickel", "formula": "CNiO", "spin": "singlet", "spins_tried": ["singlet", "triplet"], "starts_relaxed": {"by the learned potential": 18, "by DFT, until clearly higher": 6}, "in_PBE0-D3(BJ)": {"bonds_to_the_centre": [{"ligand": "CO", "count": 1, "distances_Å": {"Ni–C": 1.65}, "bond_order": 1.28, "relaxed_force_constant_N_per_m": 447, "ligand's_intrinsic_charge_e": -0.1}], "centre's_charge_e": {"intrinsic": 0.1, "Bader": 0.2}, "dipole_moment_D": 3.3, "highest_filled_level_eV": -6.06, "orbital_gap_eV": 4.16, "zero_point_energy_kJ_per_mol": 20.8, "entropy_at_298_K_J_per_mol_K": 244, "strongest_harmonic_infrared_bands_[cm⁻¹,km/mol]": [[371, 19], [620, 6], [2114, 755]], "atoms_Å": "Ni 0.000 0.000 0.000; C -1.624 0.007 -0.290; O -2.754 0.012 -0.491"}}, {"species": "CO", "name": "carbon monoxide", "formula": "CO", "smiles": "[C-]#[O+]", "spin": "singlet"}], "notes_on_the_results": {"doubts": ["CCSD(T) is unsure for Ni(CO), whose T1 diagnostic is 0.041."]}, "run_times": ["search over shapes, conformers and spins, with the learned potential OrbMol-v2, 3 runs (2 to 5 atoms): 11 to 17 s each on 4 vCPUs (AMD EPYC, Intel Xeon).", "PBE0-D3(BJ) relaxations and vibrations, in the DFT code, 3 runs (2 to 5 atoms): 6 to 300 s each on 4 vCPUs (AMD EPYC).", "single points in four functionals, with PBE0's charges and bond orders, in the DFT code, 3 runs (2 to 5 atoms): 9 to 155 s each on 4 vCPUs (AMD EPYC).", "CCSD(T) in a triple-zeta basis, and MP2 in a quadruple-zeta one, in the DFT code (5 atoms): 30 s on 8 vCPUs (AMD EPYC).", "CCSD(T) in a triple-zeta basis, and MP2 in a quadruple-zeta one, in the DFT code, 2 runs (2 to 3 atoms): 3 to 27 s each on 4 vCPUs (AMD EPYC).", "PBE0-D3(BJ) single points of the two unrelaxed fragments, in the DFT code (3 atoms): 23 s on 4 vCPUs (AMD EPYC)."]}